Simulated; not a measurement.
{"formula": "NaPF6", "space_group": "Fm-3m", "property": "electric field gradients and quadrupole couplings", "method": {"name": "r²SCAN", "program": "dft", "known_error": "In our tests on 74 crystals, 83 quadrupole couplings of various elements lay typically 10% from the measured ones, and within 25% four times in five, though small ones can be far off."}, "notes": ["The gradients are for atoms at rest. Vzz is the tensor's principal value of largest size.", "The remaining notes are on the crystal's structure and ground state.", "A real form can lie above another if it is made at high pressure or temperature. DFT can also misrank two forms, as r²SCAN puts rutile above anatase, and hcp Co above bcc.", "The gap of a halide in r²SCAN is typically 25 to 35% too narrow, by our tests."], "caution": "The crystal's structure or ground state is in some doubt; see the notes after the results.", "values": {"sites": {"Na": {"Vzz_1e21_V_per_m2": 0.0}, "P": {"Vzz_1e21_V_per_m2": 0.0}, "F": {"Vzz_1e21_V_per_m2": 19.9, "asymmetry": 0.0, "Vzz_axis": "along ⟨100⟩ (towards a neighbouring P)"}}}, "structure": {"cell": {"a": 7.759}, "sites": [["Na", "4a", 0, 0, 0], ["P", "4b", 0.5, 0.5, 0.5], ["F", "24e", 0.292, 0, 0]], "relaxed_in": "r²SCAN", "starting_structure": "a measured one from the Crystallography Open Database"}, "ground_state": {"method": "r²SCAN", "program": "dft", "energy_above_hull_meV_per_atom": 8, "magnetic_order": "none"}, "notes_on_the_results": {"notes": ["Among the atoms of F, Vzz lies along 3 different directions.", "By Löwdin's projections, F's p orbital along the axis of Vzz holds 1.71 electrons, and the two across it 1.95 each on average. These counts move charge from anions to cations, so they compare only between sites with like neighbours, and to about 0.03 electron. In our tests such counts followed large changes of a gradient, but not always those of about 10%.", "The remaining notes are on the crystal's structure and ground state.", "Its volume ends 6% larger than in the measured structure from which it began, which is beyond the usual error.", "The crystal lies 8 meV per atom above another structure of this formula, one built by analogy with a form of NaAsF₆, in space group R-3."]}, "run_times": {"this_property": ["r²SCAN single point with electric field gradients (8 atoms, 7×7×7 k-mesh): 4 s on 4 vCPUs (AMD EPYC).", "r²SCAN single point (8 atoms, 7×7×7 k-mesh): 4 s on 4 vCPUs (AMD EPYC).", "Together these used 32 vCPU-seconds."]}}